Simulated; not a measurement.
{"series": "Films of melt-quenched TiN between two crystals of NiSi(010)", "what_changes": "the film's thickness", "about": "These values are gathered from the members' own records, and the series may have further members that aren't given here. A pair of members is compared in the methods that have both. The methods disagree on it if two put it in opposite orders, each by more than any stated margin, and it's otherwise too close to tell if one is within that margin. Signs are counted likewise. A percentage is null where the mean size is within the margin. Agreement between methods doesn't show that they're right.", "quantities": [{"quantity": "the specific resistance at 300 K, in fΩ m²", "methods_and_checks": ["Landauer transmission at zero bias between perfect leads, by plane-wave DFT, with every method on one structure. The value is 1/G − (1/G₁ + 1/G₂)/2, where G₁ and G₂ are the ballistic conductances of the two leads alone. Each quenched film is another random sample. In our first ten, a film's three samples spanned a median 19% in resistance, and 5% (but up to 42%) in rigid work. So a difference of that size between members may be chance, however well the methods agree on it. This method missed its lab check. On sharp joins of 27 pairs of elemental metals, the main method differed from the resistances measured in cold, mostly sputtered multilayers by a factor of 1.8 on average, with 16 too high, and several off by over threefold. A magnet counted by a quarter of the sum of its two spins' resistances. Without the 4 pairs that mix most in those samples the mean factor was 1.6. Where two pairs' measurements differ by over 75%, it ordered them rightly 83% of the time. Through a layer of h-BN it was many orders of magnitude under the one measurement, whose transferred sheet may not have been in clean contact. We found no usable measurement for a conducting liner, a residue or a compound's join."], "members": [{"member": "about 5 Å of melt-quenched TiN", "note": "The film is disordered, apart from any layering: in its most ordered slice of 16 heavy atoms, the strongest Bragg peak off the normal has 0.78 of a lattice's amplitude, against 0.63 for random places. Of its 19 N atoms, the lower lead bonds to 6 and the upper to 6. So its formula is only what was put in, and its own metal has less N to itself than in bulk TiN. Other samples, in r²SCAN: 4.77 (0.06 J/m² higher) and 4.07 (0.30 J/m² higher).", "r²SCAN": 4.32, "PBEsol": 4.06, "LAK": 4.43}, {"member": "about 10 Å of melt-quenched TiN", "note": "The film is disordered, apart from any layering: in its most ordered slice of 16 heavy atoms, the strongest Bragg peak off the normal has 0.79 of a lattice's amplitude, against 0.71 for random places. Of its 39 N atoms, the lower lead bonds to 3 and the upper to 6. Other samples, in r²SCAN: 6.46 (0.36 J/m² higher) and 6.03 (0.50 J/m² higher).", "r²SCAN": 6.14, "PBEsol": 5.74, "LAK": 6.32}], "agreement": {"margin": 0.02, "all methods": {"on_each_member's_sign": {"agree": 2, "disagree": 0}, "on_each_pair's_order": {"agree": 1, "disagree": 0}}, "PBEsol against r²SCAN": {"on_each_member's_sign": {"agree": 2, "disagree": 0}, "on_each_pair's_order": {"agree": 1, "disagree": 0}, "mean_difference": -0.33, "mean_absolute_difference_as_percent_of_the_mean_size": 6.3, "mean_absolute_difference_in_changes_between_members_as_percent_of_their_mean_size": 7.7}, "LAK against r²SCAN": {"on_each_member's_sign": {"agree": 2, "disagree": 0}, "on_each_pair's_order": {"agree": 1, "disagree": 0}, "mean_difference": 0.145, "mean_absolute_difference_as_percent_of_the_mean_size": 2.8, "mean_absolute_difference_in_changes_between_members_as_percent_of_their_mean_size": 3.8}}}, {"quantity": "the least rigid work of separation that was found, in J/m²", "methods_and_checks": ["Plane-wave DFT, at 0 K, with the other methods as single points. Each quenched film is another random sample. In our first ten, a film's three samples spanned a median 19% in resistance, and 5% (but up to 42%) in rigid work. So a difference of that size between members may be chance, however well the methods agree on it. The stack is parted at the weakest rigid cut that was found, which may run through the film, along one of its faces or just inside a lead. The rigid work of separation leaves each half's atoms as they were. Works of adhesion missed our lab check, on 12 similar pairs, nearly all with Cu. Clean cells at 0 K differed from the measurements, most of which were made hot, by 99% of their size on average (10 too high)."], "members": [{"member": "about 5 Å of melt-quenched TiN", "note": "The film is disordered, apart from any layering: in its most ordered slice of 16 heavy atoms, the strongest Bragg peak off the normal has 0.78 of a lattice's amplitude, against 0.63 for random places. Of its 19 N atoms, the lower lead bonds to 6 and the upper to 6. So its formula is only what was put in, and its own metal has less N to itself than in bulk TiN. The cut parts the whole film cleanly from the upper lead. Other samples, in r²SCAN: 3.05 and 3.46.", "r²SCAN": 3.25, "PBEsol": 3.46, "RPBE": 2.58}, {"member": "about 10 Å of melt-quenched TiN", "note": "The film is disordered, apart from any layering: in its most ordered slice of 16 heavy atoms, the strongest Bragg peak off the normal has 0.79 of a lattice's amplitude, against 0.71 for random places. Of its 39 N atoms, the lower lead bonds to 3 and the upper to 6. The cut parts the whole film cleanly from the upper lead. Other samples, in r²SCAN: 3.00 and 3.23.", "r²SCAN": 3.15, "PBEsol": 3.32, "RPBE": 2.48}], "agreement": {"margin": 0.05, "all methods": {"on_each_member's_sign": {"agree": 2, "disagree": 0}, "on_each_pair's_order": {"agree": 1, "disagree": 0}}, "PBEsol against r²SCAN": {"on_each_member's_sign": {"agree": 2, "disagree": 0}, "on_each_pair's_order": {"agree": 1, "disagree": 0}, "mean_difference": 0.19, "mean_absolute_difference_as_percent_of_the_mean_size": 5.9, "mean_absolute_difference_in_changes_between_members_as_percent_of_their_mean_size": 40.0}, "RPBE against r²SCAN": {"on_each_member's_sign": {"agree": 2, "disagree": 0}, "on_each_pair's_order": {"agree": 1, "disagree": 0}, "mean_difference": -0.67, "mean_absolute_difference_as_percent_of_the_mean_size": 20.9, "mean_absolute_difference_in_changes_between_members_as_percent_of_their_mean_size": 0.0}}}]}